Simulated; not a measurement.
{"formula": "Ca(NH3)2(BH4)2", "space_group": "Pbcn", "property": "electric field gradients and quadrupole couplings", "method": {"name": "r²SCAN+rVV10", "program": "dft", "known_error": "In our tests on 74 crystals, 83 quadrupole couplings of various elements lay typically 10% from the measured ones, and within 25% four times in five, though small ones can be far off."}, "notes": ["The gradients are for atoms at rest. Vzz is the tensor's principal value of largest size. A coupling is the size of eQVzz/h, for the isotope's tabulated quadrupole moment Q (Stone, IAEA, INDC(NDS)-0833, 2021). A site's number counts its element's sites in the structure's order.", "Our tests had no ²H, and no ¹⁴N in a molecule. Where water or a CH₃, NH₃ or NH₄ group turns, a measured coupling is an average, and can be far smaller.", "The remaining notes are on the crystal's structure and ground state.", "The gap in r²SCAN+rVV10 is typically 20 to 30% too narrow, by our tests."], "caution": "Some of these results are doubtful; see the notes after them.", "structure": {"cell": {"a": 6.371, "b": 8.074, "c": 12.039}, "sites": [["Ca", "4c", 0, 0.2483, 0.25], ["B", "8d", 0.2309, 0.4714, 0.6583], ["N", "8d", 0.2571, 0.2553, 0.9133], ["H", "8d", 0.0953, 0.4534, 0.1083], ["H", "8d", 0.1136, 0.2933, 0.886], ["H", "8d", 0.1022, 0.0193, 0.1085], ["H", "8d", 0.177, 0.3263, 0.6658], ["H", "8d", 0.2335, 0.1434, 0.9498], ["H", "8d", 0.2054, 0.1674, 0.4771], ["H", "8d", 0.2425, 0.0254, 0.7523]], "relaxed_in": "r²SCAN+rVV10", "starting_structure": "a calculated one from the Materials Project"}, "values": {"sites": {"Ca": {"Vzz_1e21_V_per_m2": -3.98, "asymmetry": 0.32, "isotope": "43Ca", "quadrupole_coupling_size_MHz": 3.93, "highest_NQR_line_MHz": 0.833}, "B": {"Vzz_1e21_V_per_m2": -0.131, "asymmetry": 0.88, "Vzz_axis": "at 17° to the line to its nearest atom, an H", "isotope": "11B", "quadrupole_coupling_size_MHz": 0.129, "highest_NQR_line_MHz": 0.072}, "N": {"Vzz_1e21_V_per_m2": -7.04, "asymmetry": 0.05, "isotope": "14N", "quadrupole_coupling_size_MHz": 3.48, "highest_NQR_line_MHz": 2.65}, "H1": {"Vzz_1e21_V_per_m2": 1.82, "asymmetry": 0.09, "isotope": "2H", "quadrupole_coupling_size_MHz": 0.126, "highest_NQR_line_MHz": 0.097}, "H2": {"Vzz_1e21_V_per_m2": 3.48, "asymmetry": 0.1, "isotope": "2H", "quadrupole_coupling_size_MHz": 0.241, "highest_NQR_line_MHz": 0.186}, "H3": {"Vzz_1e21_V_per_m2": 1.78, "asymmetry": 0.07, "isotope": "2H", "quadrupole_coupling_size_MHz": 0.123, "highest_NQR_line_MHz": 0.094}, "H4": {"Vzz_1e21_V_per_m2": 1.72, "asymmetry": 0.17, "isotope": "2H", "quadrupole_coupling_size_MHz": 0.119, "highest_NQR_line_MHz": 0.094}, "H5": {"Vzz_1e21_V_per_m2": 3.64, "asymmetry": 0.09, "isotope": "2H", "quadrupole_coupling_size_MHz": 0.252, "highest_NQR_line_MHz": 0.195}, "H6": {"Vzz_1e21_V_per_m2": 3.55, "asymmetry": 0.1, "isotope": "2H", "quadrupole_coupling_size_MHz": 0.246, "highest_NQR_line_MHz": 0.191}, "H7": {"Vzz_1e21_V_per_m2": 1.74, "asymmetry": 0.17, "isotope": "2H", "quadrupole_coupling_size_MHz": 0.121, "highest_NQR_line_MHz": 0.095}}}, "ground_state": {"method": "r²SCAN+rVV10", "program": "dft", "energy_above_hull_meV_per_atom": 0, "magnetic_order": "none"}, "notes_on_the_results": {"notes": ["By Löwdin's projections, B's p orbital along the axis of Vzz holds 0.98 electrons, and the two across it 0.93 each on average. These counts move charge from anions to cations, so they compare only between sites with like neighbours, and to about 0.03 electron. In our tests an imbalance of under 0.2 electron followed the gradient poorly.", "Where the asymmetry is near 1, Vzz's sign and axis say little."]}, "run_times": {"this_property": ["r²SCAN+rVV10 single point with electric field gradients (76 atoms, 72 k-points): 16 s on 16 vCPUs (AMD EPYC).", "r²SCAN+rVV10 single point (76 atoms, 72 k-points): 23 s on 16 vCPUs (AMD EPYC).", "Together these used 10 vCPU-minutes."]}}